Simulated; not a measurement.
{"formula": "Ba5V5O14", "space_group": "P1", "property": "Bader charges", "method": {"name": "r²SCAN+U (U = 1 eV on V), with Bader's analysis of the density", "program": "our DFT code", "known_error": "In our tests on over 100 crystals, our DFT code's and VASP's mean charges of an element differed by 0.01 e in the median, and by about 0.3 e at most, in perchlorates, where our DFT code's match a calculation with all the electrons."}, "notes": ["Sites are numbered by element in the order of the structure's list, and are given only where an element's atoms differ by 0.05 e or more.", "A Bader charge is not an oxidation state: in a salt it's usually smaller, and in an alloy it also counts how the atoms share the space.", "Our own script averages the atoms' charges, and gives any maximum of the density on a bond between two like atoms of a non-metal or metalloid to those atoms.", "Electrons between the atoms, as in an electride, count as an atom's unless the density has a maximum there.", "The remaining notes are on the crystal's structure and ground state.", "r²SCAN+U can choose the wrong magnetic order, or give one to a crystal that really has none."], "caution": "The crystal's structure or ground state is in some doubt; see the notes after the results.", "values": {"mean_charges_e": {"Ba": 1.59, "V": 2.02, "O": -1.29}, "charges_of_unlike_sites_e": {"Ba1": 1.58, "Ba2": 1.59, "Ba3": 1.59, "Ba4": 1.61, "Ba5": 1.59, "Ba6": 1.6, "Ba7": 1.6, "Ba8": 1.59, "Ba9": 1.62, "Ba10": 1.55, "V1": 1.93, "V2": 2.08, "V3": 2.09, "V4": 1.93, "V5": 1.9, "V6": 2.09, "V7": 2.08, "V8": 1.9, "V9": 2.1, "V10": 2.08, "O1": -1.29, "O2": -1.33, "O3": -1.17, "O4": -1.33, "O5": -1.29, "O6": -1.25, "O7": -1.33, "O8": -1.3, "O9": -1.28, "O10": -1.32, "O11": -1.31, "O12": -1.32, "O13": -1.31, "O14": -1.29, "O15": -1.29, "O16": -1.29, "O17": -1.19, "O18": -1.29, "O19": -1.31, "O20": -1.3, "O21": -1.33, "O22": -1.3, "O23": -1.29, "O24": -1.33, "O25": -1.29, "O26": -1.31, "O27": -1.2, "O28": -1.29}, "mean_basin_volumes_Å3": {"Ba": 22.3, "V": 7.8, "O": 13.5}}, "structure": {"cell": {"a": 5.766, "b": 5.709, "c": 23.713, "alpha": 90.22, "beta": 89.68, "gamma": 60.34}, "sites": [["Ba", "1a", 0, 0, 0], ["Ba", "1a", -0.0009, 0.0032, 0.8257], ["Ba", "1a", 0.0055, 1.0043, 0.4909], ["Ba", "1a", 0.0022, 1.0024, 0.3096], ["Ba", "1a", 0.3347, 0.3379, 0.7283], ["Ba", "1a", 0.3303, 0.3358, 0.9056], ["Ba", "1a", 0.3392, 0.3357, 0.3926], ["Ba", "1a", 0.3414, 0.3311, 0.2149], ["Ba", "1a", 0.7021, 0.6666, 0.6099], ["Ba", "1a", 0.6743, 0.6631, 0.1096], ["V", "1a", 0.0515, 0.9752, 0.1622], ["V", "1a", 0.2914, 0.3532, 0.0553], ["V", "1a", 0.3347, 0.3383, 0.543], ["V", "1a", 0.6524, 0.6689, 0.9715], ["V", "1a", 0.6695, 0.6732, 0.7554], ["V", "1a", 0.6637, 0.6708, 0.8628], ["V", "1a", 0.6708, 0.6707, 0.3572], ["V", "1a", 0.6736, 0.67, 0.4632], ["V", "1a", 0.6809, 0.6622, 0.2476], ["V", "1a", 1.0016, 0.0058, 0.675], ["O", "1a", 0.0097, 0.5015, 0.509], ["O", "1a", 0.1917, 0.1573, 0.1103], ["O", "1a", 0.2704, 0.3407, 0.6132], ["O", "1a", 0.196, 0.6441, 0.1112], ["O", "1a", 0.3358, 0.8389, 0.7002], ["O", "1a", 0.3683, 0.8165, 0.2075], ["O", "1a", 0.3528, 0.8207, 0.9147], ["O", "1a", 0.373, 0.8167, 0.4105], ["O", "1a", 0.5058, 0.5045, 0.5175], ["O", "1a", 0.5149, 1.0035, 0.0191], ["O", "1a", 0.5176, 0.5192, 0.811], ["O", "1a", 0.5129, 0.4811, 0.0191], ["O", "1a", 0.5116, 0.975, 0.8093], ["O", "1a", 0.5073, 1.0026, 0.5125], ["O", "1a", 0.5254, 0.9655, 0.3048], ["O", "1a", 0.5296, 0.5137, 0.3053], ["O", "1a", 0.9287, 0.0224, 0.6047], ["O", "1a", 0.7989, 0.828, 0.9144], ["O", "1a", 0.8114, 0.3688, 0.9161], ["O", "1a", 0.8224, 0.366, 0.4077], ["O", "1a", 0.8428, 0.8409, 0.2014], ["O", "1a", 0.8291, 0.8178, 0.4056], ["O", "1a", 0.8321, 0.3401, 0.7071], ["O", "1a", 0.8439, 0.3193, 0.2015], ["O", "1a", 0.8405, 0.8371, 0.7086], ["O", "1a", 0.9682, 0.5193, 0.8127], ["O", "1a", 1.0117, 0.4946, 0.0135], ["O", "1a", 0.971, 0.519, 0.2997]], "relaxed_in": "r²SCAN+U (U = 1 eV on V)", "starting_structure": "a calculated one from the Materials Project"}, "ground_state": {"method": "r²SCAN+U", "program": "our DFT code", "energy_above_hull_meV_per_atom": 29, "magnetic_order": "ferromagnetic", "kind_of_order_is_decided_in_this_method": false}, "notes_on_the_results": {"notes": ["The remaining notes are on the crystal's structure and ground state.", "The crystal's relaxation moved far from the starting structure.", "Started from a learned potential's guess instead, DFT relaxes the crystal into another form, with space group Cc and 14.47 Å³ per atom, which is 28 meV per atom lower.", "Another structure of this formula, one from the Materials Project in space group P-3m1, lies 26 meV per atom below the crystal.", "The lowest calculated mixture of competing phases rests on the fitted energy of V, with which that metal's compounds are usually off by 0.1 eV for each of its atoms, and seldom by over 0.3. Alloys and other metal-rich compounds of V are left out in r²SCAN+U, and one of them might lower the mixture.", "The magnetic order is undecided, since the lowest states are too close to rank with confidence.", "The crystal comes out as a metal with its U, which suits insulators: a U favours moments, and an order of charges or orbitals that would open a gap can be missed."]}, "run_times": {"this_property": ["Our DFT code, r²SCAN+U single point with Bader charges (48 atoms, 162 k-points, spin-polarised): 11 min on 32 vCPUs (AMD EPYC)."]}}